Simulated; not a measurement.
{"formula": "Fe3TiV2(PO4)6", "space_group": "P1", "property": "electric field gradients and quadrupole couplings", "method": {"name": "r²SCAN+U (U = 2.5 eV on Fe, 1.4 eV on Ti and 1 eV on V)", "program": "dft", "known_error": "In our tests on 74 crystals, none a known magnet or with a U, 83 quadrupole couplings lay typically 10% from the measured ones, but small ones can be far off, and in four salts with nearly degenerate d orbitals Fe's Mössbauer splittings were mostly 1.6 to 3 times too large."}, "notes": ["The gradients are for atoms at rest. Vzz is the tensor's principal value of largest size. A coupling is the size of eQVzz/h, for the isotope's tabulated quadrupole moment Q (Stone, IAEA, INDC(NDS)-0833, 2021). A site's number counts its element's sites in the structure's order.", "The gradients are those of the magnetic state, whose order, uneven filling of the orbitals or slight distortion can give a site a gradient or an asymmetry that the structure's symmetry forbids. Where it makes a site's atoms differ, the largest is given. An NQR line leaves out the hyperfine field of that order, which would split it.", "The remaining notes are on the crystal's structure and ground state.", "In our tests on oxides, the gap in r²SCAN with a U missed measured ones by 0.5 eV on average, and was about as often too wide as too narrow.", "r²SCAN+U can choose the wrong magnetic order, or give one to a crystal that really has none.", "With a U, an order of the d orbitals can distort a crystal far more than it really does."], "caution": "The crystal's structure or ground state is in some doubt; see the notes after the results.", "structure": {"cell": {"a": 8.386, "b": 8.403, "c": 8.433, "alpha": 61.19, "beta": 61.25, "gamma": 61.38}, "sites": [["Fe", "1a", 0, 0, 0], ["Fe", "1a", 0.2122, 0.2094, 0.2077], ["Fe", "1a", 0.7102, 0.7076, 0.7043], ["Ti", "1a", 0.4983, 0.4981, 0.4956], ["V", "1a", 0.3543, 0.353, 0.351], ["V", "1a", 0.8549, 0.853, 0.851], ["P", "1a", 0.105, 0.8094, 0.3991], ["P", "1a", 0.3078, 0.6058, 0.8964], ["P", "1a", 0.4027, 0.1037, 0.8083], ["P", "1a", 0.6077, 0.8997, 0.3046], ["P", "1a", 0.8122, 0.4021, 0.102], ["P", "1a", 0.8996, 0.3055, 0.604], ["O", "1a", 0.0404, 0.8448, 0.2419], ["O", "1a", 0.0979, 0.2879, 0.4496], ["O", "1a", 0.1071, 0.7623, 0.9014], ["O", "1a", 0.1785, 0.9629, 0.3555], ["O", "1a", 0.2459, 0.0363, 0.8452], ["O", "1a", 0.2621, 0.6076, 0.421], ["O", "1a", 0.2912, 0.4504, 0.0939], ["O", "1a", 0.3588, 0.177, 0.9609], ["O", "1a", 0.3611, 0.533, 0.7357], ["O", "1a", 0.4239, 0.2601, 0.6063], ["O", "1a", 0.4516, 0.0969, 0.2871], ["O", "1a", 0.4607, 0.6811, 0.8525], ["O", "1a", 0.5349, 0.7379, 0.3576], ["O", "1a", 0.604, 0.9451, 0.796], ["O", "1a", 0.6094, 0.4243, 0.2572], ["O", "1a", 0.6799, 0.8574, 0.4584], ["O", "1a", 0.7391, 0.3579, 0.5307], ["O", "1a", 0.7662, 0.904, 0.1069], ["O", "1a", 0.8022, 0.6021, 0.9412], ["O", "1a", 0.8493, 0.2453, 0.0357], ["O", "1a", 0.8554, 0.4586, 0.6782], ["O", "1a", 0.9026, 0.1061, 0.7626], ["O", "1a", 0.945, 0.7976, 0.5975], ["O", "1a", 0.9649, 0.3593, 0.1756]], "relaxed_in": "r²SCAN+U (U = 2.5 eV on Fe, 1.4 eV on Ti and 1 eV on V)", "starting_structure": "a calculated one from the Materials Project"}, "values": {"sites": {"Fe1": {"Vzz_1e21_V_per_m2": 1.93, "asymmetry": 0.27}, "Fe2": {"Vzz_1e21_V_per_m2": 1.47, "asymmetry": 0.39}, "Fe3": {"Vzz_1e21_V_per_m2": 1.93, "asymmetry": 0.28}, "Ti": {"Vzz_1e21_V_per_m2": 0.71, "asymmetry": 0.65, "isotope": "49Ti", "quadrupole_coupling_size_MHz": 4.21, "highest_NQR_line_MHz": 0.862}, "V1": {"Vzz_1e21_V_per_m2": -1.19, "asymmetry": 0.45, "Vzz_axis": "at 32° to its shortest bond (to O)", "isotope": "51V", "quadrupole_coupling_size_MHz": 1.5, "highest_NQR_line_MHz": 0.314}, "V2": {"Vzz_1e21_V_per_m2": -7.55, "asymmetry": 0.49, "Vzz_axis": "at 57° to its shortest bond (to O)", "isotope": "51V", "quadrupole_coupling_size_MHz": 9.49, "highest_NQR_line_MHz": 1.98}, "P1": {"Vzz_1e21_V_per_m2": 1.87, "asymmetry": 0.48}, "P2": {"Vzz_1e21_V_per_m2": 2.06, "asymmetry": 0.39}, "P3": {"Vzz_1e21_V_per_m2": 2.01, "asymmetry": 0.56}, "P4": {"Vzz_1e21_V_per_m2": 1.96, "asymmetry": 0.42}, "P5": {"Vzz_1e21_V_per_m2": 1.97, "asymmetry": 0.59}, "P6": {"Vzz_1e21_V_per_m2": 1.99, "asymmetry": 0.4}, "O1": {"Vzz_1e21_V_per_m2": 10.4, "asymmetry": 0.11, "isotope": "17O", "quadrupole_coupling_size_MHz": 6.44, "highest_NQR_line_MHz": 1.93}, "O2": {"Vzz_1e21_V_per_m2": 9.81, "asymmetry": 0.57, "isotope": "17O", "quadrupole_coupling_size_MHz": 6.07, "highest_NQR_line_MHz": 1.73}, "O3": {"Vzz_1e21_V_per_m2": 9.71, "asymmetry": 0.64, "isotope": "17O", "quadrupole_coupling_size_MHz": 6.01, "highest_NQR_line_MHz": 1.69}, "O4": {"Vzz_1e21_V_per_m2": 9.94, "asymmetry": 0.11, "isotope": "17O", "quadrupole_coupling_size_MHz": 6.15, "highest_NQR_line_MHz": 1.84}, "O5": {"Vzz_1e21_V_per_m2": 10.5, "asymmetry": 0.1, "isotope": "17O", "quadrupole_coupling_size_MHz": 6.49, "highest_NQR_line_MHz": 1.94}, "O6": {"Vzz_1e21_V_per_m2": 9.61, "asymmetry": 0.6, "isotope": "17O", "quadrupole_coupling_size_MHz": 5.95, "highest_NQR_line_MHz": 1.68}, "O7": {"Vzz_1e21_V_per_m2": 9.86, "asymmetry": 0.57, "isotope": "17O", "quadrupole_coupling_size_MHz": 6.1, "highest_NQR_line_MHz": 1.73}, "O8": {"Vzz_1e21_V_per_m2": 10.0, "asymmetry": 0.09, "isotope": "17O", "quadrupole_coupling_size_MHz": 6.19, "highest_NQR_line_MHz": 1.85}, "O9": {"Vzz_1e21_V_per_m2": 9.78, "asymmetry": 0.05, "isotope": "17O", "quadrupole_coupling_size_MHz": 6.06, "highest_NQR_line_MHz": 1.82}, "O10": {"Vzz_1e21_V_per_m2": 9.66, "asymmetry": 0.58, "isotope": "17O", "quadrupole_coupling_size_MHz": 5.98, "highest_NQR_line_MHz": 1.7}, "O11": {"Vzz_1e21_V_per_m2": 9.83, "asymmetry": 0.61, "isotope": "17O", "quadrupole_coupling_size_MHz": 6.08, "highest_NQR_line_MHz": 1.72}, "O12": {"Vzz_1e21_V_per_m2": 10.4, "asymmetry": 0.12, "isotope": "17O", "quadrupole_coupling_size_MHz": 6.41, "highest_NQR_line_MHz": 1.92}, "O13": {"Vzz_1e21_V_per_m2": 9.69, "asymmetry": 0.05, "isotope": "17O", "quadrupole_coupling_size_MHz": 6.0, "highest_NQR_line_MHz": 1.8}, "O14": {"Vzz_1e21_V_per_m2": 9.78, "asymmetry": 0.62, "isotope": "17O", "quadrupole_coupling_size_MHz": 6.05, "highest_NQR_line_MHz": 1.71}, "O15": {"Vzz_1e21_V_per_m2": 9.63, "asymmetry": 0.58, "isotope": "17O", "quadrupole_coupling_size_MHz": 5.96, "highest_NQR_line_MHz": 1.69}, "O16": {"Vzz_1e21_V_per_m2": 10.3, "asymmetry": 0.13, "isotope": "17O", "quadrupole_coupling_size_MHz": 6.35, "highest_NQR_line_MHz": 1.9}, "O17": {"Vzz_1e21_V_per_m2": 9.72, "asymmetry": 0.05, "isotope": "17O", "quadrupole_coupling_size_MHz": 6.01, "highest_NQR_line_MHz": 1.8}, "O18": {"Vzz_1e21_V_per_m2": 9.86, "asymmetry": 0.78, "isotope": "17O", "quadrupole_coupling_size_MHz": 6.1, "highest_NQR_line_MHz": 1.67}, "O19": {"Vzz_1e21_V_per_m2": 9.68, "asymmetry": 0.59, "isotope": "17O", "quadrupole_coupling_size_MHz": 5.99, "highest_NQR_line_MHz": 1.7}, "O20": {"Vzz_1e21_V_per_m2": 10.5, "asymmetry": 0.09, "isotope": "17O", "quadrupole_coupling_size_MHz": 6.49, "highest_NQR_line_MHz": 1.94}, "O21": {"Vzz_1e21_V_per_m2": 10.3, "asymmetry": 0.11, "isotope": "17O", "quadrupole_coupling_size_MHz": 6.4, "highest_NQR_line_MHz": 1.91}, "O22": {"Vzz_1e21_V_per_m2": 9.64, "asymmetry": 0.64, "isotope": "17O", "quadrupole_coupling_size_MHz": 5.97, "highest_NQR_line_MHz": 1.68}, "O23": {"Vzz_1e21_V_per_m2": 9.93, "asymmetry": 0.75, "isotope": "17O", "quadrupole_coupling_size_MHz": 6.15, "highest_NQR_line_MHz": 1.69}, "O24": {"Vzz_1e21_V_per_m2": 9.91, "asymmetry": 0.11, "isotope": "17O", "quadrupole_coupling_size_MHz": 6.14, "highest_NQR_line_MHz": 1.84}}}, "ground_state": {"method": "r²SCAN+U", "program": "dft", "energy_above_hull_meV_per_atom": 45, "magnetic_order": "ferrimagnetic", "kind_of_order_is_decided_in_this_method": false}, "notes_on_the_results": {"notes": ["By Löwdin's projections, V1's d orbitals hold 3.41 electrons, and dxy + dx²−y² − (dxz + dyz)/2 − dz² is +0.10, with z along the axis of Vzz; V2's d orbitals hold 3.12 electrons, and dxy + dx²−y² − (dxz + dyz)/2 − dz² is −0.37, with z along the axis of Vzz. These counts move charge from anions to cations, so they compare only between sites with like neighbours, and to about 0.03 electron. A positive imbalance makes Vzz more positive, but uneven p orbitals, which aren't counted, often outweigh it.", "The remaining notes are on the crystal's structure and ground state.", "The crystal's structure is within 0.1 Å of space group R3.", "The crystal's relaxation began in space group R3 with 36 atoms in the primitive cell, and didn't keep that symmetry.", "The magnetic order is undecided, since the lowest states are too close to rank with confidence.", "The electrons with a U may settle in several states, and this is the lowest that a search found in this cell."]}, "run_times": {"this_property": ["r²SCAN+U single point with electric field gradients (36 atoms, 6×6×6 k-mesh, spin-polarised): 7.5 min on 16 vCPUs (AMD EPYC).", "r²SCAN+U single point (36 atoms, 6×6×6 k-mesh, spin-polarised): 8.7 min on 16 vCPUs (AMD EPYC).", "Together these used 4.3 vCPU-hours."]}}